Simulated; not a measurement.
{"formula": "Li2NiO3", "space_group": "C2/m", "property": "orbital make-up of the electronic states", "method": {"name": "r²SCAN+U (U = 2.4 eV on Ni), with Löwdin's projections of the states", "program": "our DFT code", "known_error": "In our tests on eleven compounds of Cr to Ni, VASP's U, which acts on other orbitals than our DFT code's, gave the d states 1 to 9 points more of the valence edge, in one made the lowest empty state another band's, and moved the d states' centre up by up to 0.4 eV and the anion's p down by up to 0.6 in the five where those were compared, while another choice of orbitals often changes a share by 10 to 60% of itself."}, "notes": ["Our DFT code projects the states on free atoms' orbitals, made orthogonal by Löwdin's method, and our own script averages over energy, so counts and shares are approximate.", "A shell's centre is the mean energy of the middle 80% of its filled states, over all its element's atoms, and its marks are the means around their 10% and 90% points. Its count includes its share of the bonds, so a formally empty shell has one too.", "What a shell has below the lowest energy that is counted, as in the 2s bands of N, O and F, is left out, so its count can be short.", "Energies are from the valence-band top, and states are counted down to −12 eV. A shell may have gaps between its marks, so its centre is a mean and needn't be a level. Weight in a distant band can pull a mark far out, and the centre too.", "The U lowers the filled states of the shell that it acts on and raises the empty ones, so these figures depend on its size.", "The shares of the highest filled and the lowest empty state are means over any states that are degenerate with them. Those within 0.3 eV can differ, since a flatter band nearby can outweigh that state.", "The rest of the states lies in shells that aren't named, such as most elements' outer s, or in no orbital, as between the atoms. Most metals' empty p shells aren't projected on, so their neighbours' counts and shares take in part of that weight.", "The remaining notes are on the crystal's structure and ground state.", "In a compound of low-spin Fe, Co or Ni without moments, the gap in r²SCAN+U can be too wide as well as too narrow."], "values": {"filled_shells": {"Ni 3d": {"electrons_per_atom": 7.9, "centre_eV": -3.6, "lower_mark_eV": -5.5, "upper_mark_eV": -1.1}, "O 2p": {"electrons_per_atom": 5.0, "centre_eV": -2.46, "lower_mark_eV": -5.2, "upper_mark_eV": -0.4}}, "shares_within_0.3_eV_of_the_valence_band_top_percent": {"O 2p": 86, "Ni 3d": 13, "the rest": 1}, "shares_within_0.3_eV_of_the_conduction_band_bottom_percent": {"Ni 3d": 52, "O 2p": 41, "the rest": 7}, "shares_of_the_highest_filled_state_percent": {"O 2p": 91, "Ni 3d": 8, "the rest": 1}, "shares_of_the_lowest_empty_state_percent": {"Ni 3d": 55, "O 2p": 36, "the rest": 10}}, "structure": {"cell": {"a": 4.838, "b": 8.369, "c": 4.943, "beta": 109.28}, "sites": [["Li", "2a", 0, 0, 0], ["Li", "2d", 0, 0.5, 0.5], ["Li", "4g", 0, 0.3374, 0], ["Ni", "4h", 0, 0.1669, 0.5], ["O", "4i", 0.2185, 0, 0.725], ["O", "8j", 0.2469, 0.1787, 0.2781]], "relaxed_in": "r²SCAN+U (U = 2.4 eV on Ni)", "starting_structure": "a calculated one from the Materials Project"}, "ground_state": {"method": "r²SCAN+U", "program": "our DFT code", "energy_above_hull_meV_per_atom": 0, "magnetic_order": "none"}, "run_times": {"this_property": ["Our DFT code, r²SCAN+U single point with density of states (12 atoms, 6×6×6 k-mesh, 2,352-point k-mesh for the density of states): 19 s on 16 vCPUs (AMD EPYC)."]}}